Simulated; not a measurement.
{"material": "amorphous SiO₂/largely crystalline HfO₂ with an oxide layer of 75% Y and 25% Rb", "family": "dipole layers between amorphous silica and largely crystalline hafnia", "design": {"dopant": "Y", "codopant": "Rb", "share": 25}, "added_cations_1e14_per_cm2": {"Rb": 1.81, "Y": 5.44}, "method": "Learned potentials made this structure. NEP89 quenched the two films, and PET-MAD relaxed them, and then, with every mass set to 25 u, melted the middle of the stack at 5000 K, held it at 3200 K for 4.5 ps, cooled it to 1400 K in 9 ps and then to 100 K, and relaxed it. r²SCAN at 500 eV (PAW, Γ point, dipole correction) then relaxed it for up to 12 steps, towards 0.12 eV/Å. Atoms tagged 0 stayed where the potentials put them, and those tagged 2 moved as one body. The undoped stacks' and crystalline oxides' values were calculated beforehand in the DFT code, with the same PAW files. A threshold shift is the vacuum step of a blank, which is the same stack with a layer of HfO₂, less this stack's.", "check_against_measurements": "This method missed its check: for six elements, differences between mean shifts were 0.32 V off, where 0.25 was allowed and predicting no change gives 0.44. That supports a large change's direction, and not its size. The other quantities are unchecked. No measured shift was compared for Rb. Measured with Y alone, in other stacks: −0.14 V for 0.1 nm of its oxide, and −0.22 V for 0.7 nm (Zheng et al., IEEE Transactions on Electron Devices, 2022).", "limits": "There is no silicon channel, gate metal or fixed charge, and the layer was put at the interface by hand. The potentials have no explicit long-range electrostatics. PET-MAD's energies favour large dipoles more than r²SCAN's do, so it probably exaggerates differences between layers. The slab's free faces can set its gap. The melt's height is fixed by an assumed volume for each oxide, which the added thickness mostly repeats.", "note": "This is one small glass. Its step scatters from glass to glass by 0.6 to 1.2 V, depending on the layer, so only the mean of many is a prediction. A state's shares are as the DFT code divides it among the atoms, and another division would give other shares.", "zero_of_the_shifts": "The blank only adds HfO₂ to HfO₂, which should shift nothing, yet its vacuum step lies 0.26 ± 0.05 V from that of the stack with no layer, for an unknown cause. So the zero of these shifts is unsure by about that much, and those from the blank were mostly more negative than the measured ones.", "threshold_shift_of_all_cells_V": {"mean": -1.014, "standard_error": 0.09, "cells": 125, "mean_from_the_stack_with_no_layer": -0.749}, "r2SCAN": {"vacuum_step_hafnia_less_silica_eV": -1.414, "slab_gap_eV": 4.278, "highest_filled_state_shares": {"O": 0.94, "Si": 0.02, "Hf": 0.02, "Rb": 0.0, "Y": 0.02}, "lowest_empty_state_shares": {"O": 0.4, "Si": 0.0, "Hf": 0.6, "Rb": 0.0, "Y": 0.0}, "threshold_shift_V": 0.438, "largest_force_left_eV_per_angstrom": 0.082, "dopants": {"Rb": {"effective_coordination_number": 6.01, "oxygen_bond_angstrom": 3.067, "share_of_its_oxygens_on_Si": 0.53, "share_of_its_oxygens_on_Hf": 0.47}, "Y": {"effective_coordination_number": 5.2, "oxygen_bond_angstrom": 2.276, "share_of_its_oxygens_on_Si": 0.32, "share_of_its_oxygens_on_Hf": 0.68}}, "Si_O_Si_bridges": 45, "oxygens_on_one_Si": 6, "O_O_bonds": 0}, "structure_from_the_learned_potentials": {"cell_angstrom": [10.5, 10.5, 29.0], "elements": "O O O O O O Si O Si Si Si O O O O O Si Si Si O O O O O O Si Si Si O O O Si O O O O Si O O O O Si O O O O Si Si O O Si Si O O Si O O O O O Si Si Si Si O O O Si O O O Si O O Hf O O Hf O Hf O O O Hf O Hf O O O O Hf O Hf Hf Hf Hf O O O O O O Hf O O O Hf O Hf O O O O Hf O O Hf Hf O O O Hf O O Hf O Hf O O O Hf Hf O O O Hf Hf O O O O Hf O O O O O Rb O Y O Y Rb O Y O Y O Y Y O O", "tags": "101110011011010001010010011000100001011110010000100011110011111001010101211122122221221112212111211211222111121122221212211221122111221221112221111111111111111111", "positions_angstrom": [[7.811, 2.64, 9.651], [5.072, 6.774, 6.347], [5.787, 5.877, 9.68], [8.072, 4.382, 11.625], [1.422, 8.307, 11.694], [7.881, 7.636, 6.01], [1.552, 8.604, 6.353], [5.854, 8.369, 10.665], [4.214, 5.552, 9.675], [4.148, 9.952, 6.185], [8.286, 0.09, 11.57], [3.473, 6.828, 10.375], [2.979, 3.093, 6.255], [3.623, 2.138, 12.272], [3.766, 5.393, 8.077], [9.77, 1.144, 8.442], [4.413, 2.364, 6.486], [5.728, 8.946, 12.194], [8.202, 1.289, 8.846], [3.992, 4.287, 10.702], [1.189, 4.68, 7.836], [5.832, 3.13, 6.178], [1.881, 0.329, 11.868], [2.469, 7.542, 7.217], [9.342, 5.638, 5.289], [1.961, 6.846, 10.96], [3.476, 0.627, 11.715], [9.357, 4.074, 5.736], [6.7, 7.83, 8.202], [0.802, 9.751, 7.216], [1.096, 6.723, 9.613], [0.252, 5.694, 8.697], [4.373, 0.968, 5.638], [9.897, 6.681, 7.697], [2.63, 5.498, 5.754], [8.028, 6.856, 10.367], [3.447, 0.871, 8.639], [8.297, 1.671, 12.01], [0.651, 9.815, 9.746], [5.997, 2.872, 11.607], [10.253, 8.265, 15.721], [7.42, 2.819, 6.458], [1.883, 1.278, 8.456], [4.625, 4.227, 13.469], [0.444, 3.66, 5.648], [4.423, 2.023, 8.074], [1.805, 4.212, 6.38], [0.62, 0.262, 8.456], [7.146, 9.782, 12.365], [3.784, 10.035, 7.778], [9.432, 7.019, 6.157], [6.34, 7.835, 6.624], [4.473, 10.033, 12.391], [9.814, 5.005, 9.84], [6.603, 7.28, 9.728], [1.767, 5.898, 12.208], [8.34, 2.939, 5.05], [7.462, 1.465, 7.391], [5.51, 7.785, 13.273], [3.842, 0.587, 10.152], [4.542, 3.451, 12.009], [8.931, 5.674, 11.056], [4.932, 3.508, 15.037], [3.541, 6.37, 6.802], [8.438, 3.956, 7.134], [7.964, 0.078, 9.939], [2.795, 9.296, 5.48], [7.553, 2.909, 11.225], [5.598, 9.187, 6.06], [9.786, 9.973, 11.948], [0.24, 7.899, 5.613], [0.791, 9.784, 11.33], [7.834, 3.074, 21.932], [5.9, 6.663, 18.793], [2.551, 6.631, 19.853], [6.264, 3.097, 18.106], [7.833, 10.075, 21.933], [3.995, 1.32, 22.429], [0.979, 3.138, 18.257], [1.33, 6.569, 23.524], [7.878, 1.322, 23.889], [10.362, 6.571, 22.13], [10.361, 3.071, 22.132], [7.625, 3.054, 19.779], [2.625, 4.82, 23.9], [1.33, 3.069, 23.525], [1.483, 8.236, 19.161], [3.815, 10.175, 18.332], [9.105, 1.362, 20.226], [7.877, 4.821, 23.887], [6.585, 3.068, 23.519], [3.796, 8.327, 20.305], [9.247, 4.82, 22.417], [2.336, 3.078, 19.785], [5.024, 4.79, 18.472], [7.941, 10.097, 19.794], [0.184, 1.319, 23.945], [8.926, 3.124, 18.245], [5.572, 0.712, 16.823], [5.438, 1.318, 23.95], [6.457, 4.682, 20.001], [3.628, 8.594, 16.27], [1.331, 10.068, 23.525], [0.183, 4.821, 23.946], [2.584, 6.573, 21.943], [6.581, 1.216, 19.847], [10.207, 4.826, 18.471], [8.977, 4.829, 20.281], [5.029, 1.444, 18.593], [10.36, 10.069, 22.134], [9.048, 10.264, 18.097], [1.286, 1.182, 19.834], [5.108, 10.069, 22.137], [6.584, 6.568, 23.518], [2.625, 1.323, 23.902], [5.437, 8.318, 23.95], [4.937, 8.271, 17.896], [9.248, 1.32, 22.417], [0.612, 5.664, 17.0], [2.582, 3.074, 21.942], [7.835, 6.573, 21.932], [7.658, 6.456, 19.807], [3.818, 2.381, 15.327], [2.625, 8.322, 23.899], [3.997, 8.319, 22.428], [8.676, 8.269, 20.32], [10.433, 10.366, 15.723], [5.437, 4.819, 23.95], [7.877, 8.321, 23.887], [6.652, 9.161, 18.58], [2.438, 9.99, 19.766], [10.325, 1.451, 18.365], [0.183, 8.318, 23.947], [5.108, 3.069, 22.137], [6.091, 7.704, 16.325], [6.584, 10.068, 23.519], [9.248, 8.319, 22.417], [1.227, 5.07, 19.838], [3.75, 1.357, 20.315], [1.543, 10.449, 14.656], [5.109, 6.568, 22.136], [3.995, 4.819, 22.429], [2.582, 10.075, 21.943], [3.781, 4.835, 20.206], [3.513, 6.53, 18.062], [6.468, 2.985, 14.954], [9.544, 6.303, 12.401], [7.507, 5.495, 14.174], [1.214, 0.067, 17.352], [4.41, 6.918, 14.947], [8.33, 10.164, 15.458], [3.246, 0.313, 16.016], [1.397, 3.699, 15.153], [2.236, 6.733, 14.89], [0.656, 7.209, 13.566], [3.728, 3.056, 18.338], [1.569, 7.55, 16.827], [9.853, 1.718, 16.286], [7.505, 1.577, 16.182], [8.095, 8.46, 16.838], [4.864, 4.842, 16.048], [8.725, 6.412, 18.136]]}, "structure_after_r2SCAN": {"cell_angstrom": [10.5, 10.5, 29.0], "elements": "O O O O O O Si O Si Si Si O O O O O Si Si Si O O O O O O Si Si Si O O O Si O O O O Si O O O O Si O O O O Si Si O O Si Si O O Si O O O O O Si Si Si Si O O O Si O O O Si O O Hf O O Hf O Hf O O O Hf O Hf O O O O Hf O Hf Hf Hf Hf O O O O O O Hf O O O Hf O Hf O O O O Hf O O Hf Hf O O O Hf O O Hf O Hf O O O Hf Hf O O O Hf Hf O O O O Hf O O O O O Rb O Y O Y Rb O Y O Y O Y Y O O", "tags": "101110011011010001010010011000100001011110010000100011110011111001010101211122122221221112212111211211222111121122221212211221122111221221112221111111111111111111", "positions_angstrom": [[7.861, 2.654, 9.634], [5.072, 6.774, 6.347], [5.826, 5.878, 9.67], [8.05, 4.367, 11.635], [1.464, 8.295, 11.567], [7.881, 7.636, 6.01], [1.552, 8.604, 6.353], [5.855, 8.42, 10.602], [4.251, 5.579, 9.642], [4.148, 9.952, 6.185], [8.266, 0.078, 11.556], [3.53, 6.885, 10.29], [2.979, 3.093, 6.255], [3.56, 2.15, 12.114], [3.766, 5.393, 8.077], [9.77, 1.144, 8.442], [4.413, 2.364, 6.486], [5.694, 8.945, 12.144], [8.202, 1.289, 8.846], [4.006, 4.306, 10.636], [1.189, 4.68, 7.836], [5.832, 3.13, 6.178], [1.85, 0.341, 11.876], [2.469, 7.542, 7.217], [9.342, 5.638, 5.289], [2.003, 6.864, 10.833], [3.446, 0.605, 11.674], [9.357, 4.074, 5.736], [6.7, 7.83, 8.202], [0.802, 9.751, 7.216], [1.137, 6.761, 9.498], [0.252, 5.694, 8.697], [4.373, 0.968, 5.638], [9.897, 6.681, 7.697], [2.63, 5.498, 5.754], [8.036, 6.873, 10.399], [3.447, 0.871, 8.639], [8.304, 1.664, 11.998], [0.627, 9.841, 9.755], [5.981, 2.791, 11.472], [10.201, 7.754, 15.538], [7.42, 2.819, 6.458], [1.883, 1.278, 8.456], [4.644, 4.09, 13.379], [0.444, 3.66, 5.648], [4.423, 2.023, 8.074], [1.805, 4.212, 6.38], [0.62, 0.262, 8.456], [7.098, 9.803, 12.343], [3.784, 10.035, 7.778], [9.432, 7.019, 6.157], [6.34, 7.835, 6.624], [4.441, 10.045, 12.403], [9.828, 5.034, 9.864], [6.623, 7.292, 9.73], [1.806, 5.844, 12.009], [8.34, 2.939, 5.05], [7.462, 1.465, 7.391], [5.42, 7.736, 13.137], [3.836, 0.499, 10.129], [4.549, 3.405, 11.874], [8.922, 5.672, 11.087], [4.97, 3.098, 14.804], [3.541, 6.37, 6.802], [8.438, 3.956, 7.134], [7.948, 0.077, 9.929], [2.795, 9.296, 5.48], [7.558, 2.898, 11.199], [5.598, 9.187, 6.06], [9.764, 9.954, 11.945], [0.24, 7.899, 5.613], [0.78, 9.764, 11.334], [7.916, 2.558, 21.525], [5.932, 6.169, 18.484], [2.612, 6.117, 19.475], [6.348, 2.545, 17.7], [7.916, 9.56, 21.526], [4.078, 0.805, 22.023], [1.052, 2.648, 17.863], [1.412, 6.054, 23.118], [7.96, 0.807, 23.483], [10.444, 6.056, 21.724], [10.443, 2.556, 21.726], [7.707, 2.525, 19.366], [2.707, 4.304, 23.494], [1.413, 2.554, 23.118], [1.549, 7.76, 18.818], [3.85, 9.691, 17.941], [9.196, 0.859, 19.806], [7.96, 4.306, 23.481], [6.667, 2.553, 23.112], [3.893, 7.819, 19.889], [9.33, 4.305, 22.01], [2.41, 2.578, 19.386], [5.092, 4.285, 18.08], [8.036, 9.593, 19.385], [0.266, 0.804, 23.538], [8.993, 2.616, 17.809], [5.559, 0.21, 16.386], [5.52, 0.803, 23.544], [6.541, 4.145, 19.59], [3.69, 8.124, 15.949], [1.413, 9.553, 23.118], [0.266, 4.305, 23.54], [2.666, 6.058, 21.536], [6.662, 0.693, 19.438], [10.276, 4.309, 18.081], [9.057, 4.31, 19.876], [5.092, 0.924, 18.199], [10.442, 9.554, 21.727], [9.13, 9.77, 17.675], [1.363, 0.666, 19.389], [5.191, 9.554, 21.731], [6.666, 6.053, 23.112], [2.707, 0.808, 23.495], [5.519, 7.803, 23.543], [4.967, 7.769, 17.575], [9.33, 0.805, 22.011], [0.642, 5.191, 16.627], [2.665, 2.559, 21.535], [7.917, 6.058, 21.525], [7.717, 5.925, 19.409], [3.839, 1.961, 14.977], [2.708, 7.806, 23.492], [4.079, 7.804, 22.021], [8.752, 7.751, 19.887], [10.381, 9.837, 15.345], [5.52, 4.304, 23.543], [7.959, 7.806, 23.48], [6.688, 8.701, 18.202], [2.521, 9.498, 19.411], [10.406, 0.97, 17.92], [0.265, 7.803, 23.54], [5.191, 2.554, 21.731], [6.118, 7.139, 16.016], [6.667, 9.553, 23.113], [9.33, 7.804, 22.01], [1.293, 4.568, 19.444], [3.827, 0.837, 19.922], [1.449, 9.437, 14.219], [5.191, 6.053, 21.729], [4.078, 4.304, 22.022], [2.665, 9.56, 21.536], [3.836, 4.33, 19.821], [3.551, 6.038, 17.69], [6.491, 2.572, 14.615], [9.564, 6.247, 12.431], [8.083, 4.882, 14.599], [1.28, -0.364, 16.843], [4.477, 6.452, 14.601], [8.312, 9.658, 15.101], [3.298, -0.241, 15.59], [1.525, 3.478, 14.512], [2.308, 6.3, 14.648], [0.778, 7.167, 13.45], [3.809, 2.542, 17.97], [1.621, 7.091, 16.544], [9.875, 1.231, 15.828], [7.502, 1.096, 15.804], [8.092, 7.962, 16.474], [4.948, 4.343, 15.903], [8.699, 5.821, 17.7]]}, "run_times": ["melt and quench of 2 cells with the learned potential PET-MAD, 64 runs (162 atoms): 2,376 to 4,956 s each on 4 vCPUs (AMD EPYC, Intel Xeon).", "r²SCAN relaxation, 126 runs (162 atoms): 130 to 880 s each on 16 vCPUs (AMD EPYC, Intel Xeon).", "HSE06 single point, 4 runs (162 atoms): 788 to 1,684 s each on 16 vCPUs (Intel Xeon)."]}